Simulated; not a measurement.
{"formula": "Hf6CoP2", "space_group": "P-62m", "property": "optical response and colour of a metal", "method": {"name": "r²SCAN", "program": "dft", "known_error": "In our tests on 21 metals, its reflectance near 633 nm missed the measured one by 4 percentage points in the median, but by 19 to 28 in copper, TiN and AuAl₂, and in an earlier test by 38 in VN."}, "notes": ["The spectrum is that of independent particles, without local fields or spin–orbit coupling. The free electrons' damping isn't calculated, but taken as 0.1 eV. The transitions between bands are smeared by 0.1 eV, and their lifetimes, which would smooth peaks and dips, are left out.", "A reflectance is a flat surface's at normal incidence, and the colour is that of its mirror reflection in daylight. They and ε are means over polarisations. The film is free-standing and has that mean ε, and the sunlight is AM1.5G. The sphere is far smaller than the wavelength, and a value for a range is a mean over photon energy.", "The lowest plasmon is taken as the first energy at which ε₁ rises through zero with an ε₂ under 2, or under 5 if that zero is sharp. The strongest peak of energy loss can lie far higher. Over 8 eV ε₁ often grazes zero, so the plasmon can be many eV wide, and another zero could have counted. Its energy hasn't been tested against measurement.", "The remaining notes are on the crystal's structure and ground state.", "r²SCAN puts the magnetic metals Cr, Fe and Co too low in energy beside many of their compounds, so one that has been made can seem unstable, most of all where that element is among its competing phases."], "structure": {"cell": {"a": 7.3, "c": 3.476}, "sites": [["Hf", "3f", 0.4127, 0, 0], ["Hf", "3g", 0.75, 0, 0.5], ["Co", "1a", 0, 0, 0], ["P", "2d", "1/3", "2/3", 0.5]], "relaxed_in": "r²SCAN", "starting_structure": "a calculated one from the Open Quantum Materials Database"}, "values": {"unscreened_plasma_energy_of_free_electrons_eV": 3.55, "least_unscreened_plasma_energy_over_polarisations_eV": 2.12, "polarisation_of_plasmon_and_onset": "along c", "lowest_plasmon_eV": 19.21, "interband_onset_eV": null, "reflectance_percent": {"450 nm": 49, "550 nm": 50, "633 nm": 58, "650 nm": 58}, "permittivity_at_633_nm": {"ε1": -0.83, "ε2": 24}, "interband_ε2": {"0.5 eV": 56, "0.75 eV": 37, "1 eV": 25, "1.25 eV": 26, "1.5 eV": 29, "2 eV": 23, "3 eV": 16, "5 eV": 10}, "plasmonic_quality_−ε1/ε2_at_633_nm": 0.03, "colour_CIELAB": {"L*": 77, "a*": 4, "b*": 2, "C*": 4}, "sunlight_absorbed_by_an_opaque_piece_percent": 44, "daylight_through_a_10_nm_film_percent": 23, "width_of_hyperbolic_range_eV": 0.0, "absorption_of_a_small_sphere_in_water_um2_per_um3": {"400 to 700 nm": 14, "700 to 1350 nm": 4.3}, "mean_interband_ε2_from_800_to_2500_nm": 32}, "ground_state": {"method": "r²SCAN", "program": "dft", "energy_above_hull_meV_per_atom": 49, "magnetic_order": "none"}, "notes_on_the_results": {"notes": ["The free electrons' plasma energy is 3.55 eV (2.1 across c and 5.4 along c). The plasmon is given for light polarised along c, where the crystal conducts best. That polarisation's ε₁ first rises through zero at 1.13 eV, but with an ε₂ of 23 that is too damped to count as a plasmon. The lowest zero that is sharp, or has little loss, is the plasmon at 19.21 eV.", "For light polarised along c, the ε₂ of the transitions between bands is already over 1 at 0.3 eV, the lowest energy that is looked at, so no onset is given. A clear window, in which it stays under 1 just above the plasmon, is looked for only where the plasmon lies under 5 eV.", "At 633 nm, by axis, ε is 1.8 + 24i across c and −6.1 + 25i along c. Depending on the polarisation, it reflects 55% across c and 62% along c, a contrast of 7 points.", "The absorption of a small sphere of it in water has no strong, clear peak between 0.5 and 5 eV, but rises to 46 μm² per μm³ by 5 eV. The sphere's plasmon needs ε₁ near −3.5 and a small ε₂.", "From 1.47 eV to 3.01 eV, ε₁ is negative for one polarisation and positive for another, and that is the widest of several such stretches. But to count as hyperbolic it has to be larger in size than ε₂ in both, and no such range is 0.05 eV wide. Within that stretch it comes nearest at 2.53 eV, where ε is 5.1 + 19i across c and −4.8 + 18i along c."]}, "run_times": {"this_property": ["r²SCAN single point with independent-particle optics (9 atoms, 468 k-points, 177 bands, k·p interpolation between the k-points): 2.1 min on 4 vCPUs (AMD EPYC)."]}}